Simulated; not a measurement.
{"material": "amorphous Hf₀.₈Y₀.₂O₁.₁₆N₀.₅ on monolayer WS₂", "family": "amorphous insulators on monolayer channels", "design": {"channel": "WS2", "host": "Hf", "guest": "Y", "share": 0.2, "nitrogen": 0.3}, "what": "one cell of amorphous Hf₀.₈Y₀.₂O₁.₁₆N₀.₅", "formula": "Hf32Y8N20O46", "method": "Quenched from the melt with the learned potential PET-MAD, which also gave the vibrations, and relaxed with its cell in r²SCAN (our DFT code). The gap with vibrations is from one snapshot, so its difference from the gap at rest is noisy. A gap is at Γ. It passes over one filled level for every 20 anions, and up to as many empty ones that are spread over fewer than ten atoms. The optical permittivity is from r²SCAN in VASP.", "check_against_measurements": {"summary": "This method failed its check, against 20 barriers for holes by photoemission on MoS₂ and WS₂ of one or more layers. A change of insulator was 1.31 eV off (root mean square), where 0.5 was allowed and predicting no change gives 1.28. The values were 1.0 eV off, and the worst, one each of TiO₂ and ZnO, 2.5 eV. Three changes of channel on silica were 0.95 eV off, against 0.57. Six conduction edges by internal photoemission were from 0.4 eV too low to 1.4 eV too high. These figures are from before hydrogen was tethered to the anions in the melt. The channel's gap, which the barrier for electrons subtracts, is unchecked, as are the density, the permittivity and the bonds.", "properties": {}}, "caveats": ["By our own rule, a cell is partly crystallised if its cations' strongest Bragg peak is over half a perfect crystal's. Glassy ones have 0.15 to 0.4 of it, and some lie between.", "The hybrid's gaps of these glasses can miss those of real films by about 2 eV either way. Silica's is 9.9 eV against a measured 8.9 (Afanas'ev and Stesmans, 2000)."], "quench_ps": 14.1, "partly_crystallised": false, "density_g_cm3": 8.491, "optical_permittivity_zz": 4.867, "gap_ev": {"r2scan": 3.353, "hse06": 4.179, "dielectric_dependent_pbe0": 4.566, "dielectric_dependent_pbe0_with_vibrations": 4.428}, "cations": {"Hf": {"anions_around": 5.781, "median_bond_angstrom": 2.106}, "Y": {"anions_around": 6.5, "median_bond_angstrom": 2.338}}, "largest_force_left_ev_angstrom": 0.055, "structure_from_learned_potential": {"lattice_angstrom": [[11.318, 0.0, 0.0], [0.0, 11.318, 0.0], [0.0, 0.0, 11.318]], "sites_fractional": [["O", 0.9821, 0.0542, 0.3073], ["O", 0.5855, 0.5733, 0.3285], ["O", 0.1424, 0.9336, 0.8517], ["O", 0.8939, 0.6316, 0.5275], ["O", 0.7667, 0.4931, 0.6499], ["O", 0.7872, 0.3281, 0.962], ["Hf", 0.1117, 0.5225, 0.979], ["Hf", 0.7665, 0.6305, 0.3789], ["Hf", 0.6051, 0.8684, 0.1909], ["Hf", 0.3923, 0.3355, 0.9229], ["Hf", 0.5888, 0.5777, 0.952], ["Hf", 0.8783, 0.8389, 0.2518], ["Hf", 0.7583, 0.3376, 0.4897], ["N", 0.4936, 0.1349, 0.5457], ["O", 0.1588, 0.6947, 0.018], ["O", 0.1581, 0.1205, 0.4105], ["Hf", 0.2379, 0.4321, 0.4758], ["N", 0.0358, 0.8694, 0.1689], ["O", 0.2761, 0.2042, 0.9847], ["Hf", 0.9569, 0.242, 0.9301], ["O", 0.7301, 0.7352, 0.2309], ["O", 0.3873, 0.2538, 0.7636], ["Y", 0.9415, 0.4705, 0.2061], ["Hf", 0.0105, 0.222, 0.4002], ["O", 0.5461, 0.8942, 0.3677], ["O", 0.9574, 0.0787, 0.5559], ["N", 0.6017, 0.7918, 0.7207], ["O", 0.3197, 0.9764, 0.3825], ["O", 0.3976, 0.9661, 0.9176], ["Y", 0.9891, 0.928, 0.7077], ["Y", 0.5814, 0.1136, 0.3427], ["Hf", 0.6321, 0.0996, 0.6614], ["O", 0.1694, 0.1304, 0.6397], ["Hf", 0.6309, 0.2938, 0.0607], ["O", 0.9155, 0.8568, 0.945], ["O", 0.2335, 0.9469, 0.0847], ["N", 0.9375, 0.3207, 0.5363], ["O", 0.721, 0.1426, 0.0787], ["Hf", 0.1085, 0.7014, 0.197], ["O", 0.3257, 0.2802, 0.5023], ["O", 0.4955, 0.2036, 0.9986], ["N", 0.7779, 0.1872, 0.3886], ["Y", 0.2019, 0.315, 0.1629], ["Hf", 0.0372, 0.7292, 0.4631], ["O", 0.5049, 0.024, 0.1779], ["Y", 0.256, 0.1016, 0.807], ["N", 0.9599, 0.6554, 0.2893], ["Hf", 0.833, 0.0113, 0.4495], ["N", 0.7431, 0.6004, 0.8615], ["N", 0.6692, 0.2744, 0.6679], ["Hf", 0.7407, 0.6737, 0.6781], ["N", 0.9556, 0.097, 0.0483], ["O", 0.9169, 0.353, 0.7777], ["Hf", 0.0545, 0.9529, 0.0132], ["N", 0.5579, 0.4165, 0.8828], ["O", 0.6564, 0.8713, 0.0109], ["O", 0.3692, 0.4034, 0.105], ["N", 0.3839, 0.4873, 0.6159], ["N", 0.5708, 0.2897, 0.2357], ["N", 0.4079, 0.7414, 0.5033], ["Hf", 0.1602, 0.9897, 0.2789], ["N", 0.193, 0.7818, 0.3306], ["N", 0.6981, 0.9754, 0.5548], ["O", 0.3674, 0.4965, 0.3663], ["O", 0.4524, 0.7732, 0.1868], ["O", 0.624, 0.0299, 0.8239], ["Hf", 0.8479, 0.1302, 0.2021], ["Hf", 0.2475, 0.5319, 0.7163], ["Hf", 0.3715, 0.0751, 0.0752], ["Hf", 0.0054, 0.2098, 0.6787], ["N", 0.9014, 0.1031, 0.7963], ["O", 0.5797, 0.4059, 0.4943], ["Hf", 0.4744, 0.3127, 0.6108], ["Y", 0.2887, 0.7998, 0.9363], ["O", 0.1508, 0.3966, 0.647], ["Hf", 0.573, 0.8377, 0.544], ["O", 0.2563, 0.1319, 0.2045], ["Hf", 0.2752, 0.8108, 0.6167], ["O", 0.9439, 0.582, 0.0393], ["N", 0.1091, 0.8432, 0.5804], ["O", 0.1495, 0.5907, 0.545], ["Hf", 0.5498, 0.8722, 0.8705], ["Y", 0.9746, 0.4913, 0.6381], ["O", 0.2623, 0.4699, 0.8843], ["Hf", 0.4956, 0.5714, 0.4853], ["O", 0.471, 0.7135, 0.9327], ["N", 0.6534, 0.6817, 0.5148], ["O", 0.6138, 0.4911, 0.1025], ["O", 0.9527, 0.278, 0.2375], ["O", 0.8815, 0.7637, 0.733], ["O", 0.038, 0.5832, 0.8209], ["O", 0.1323, 0.3565, 0.3553], ["Hf", 0.3014, 0.0994, 0.5203], ["O", 0.1025, 0.221, 0.8347], ["O", 0.3392, 0.9691, 0.6531], ["O", 0.1368, 0.5176, 0.165], ["Hf", 0.902, 0.682, 0.8986], ["Hf", 0.7333, 0.3905, 0.7943], ["Hf", 0.4959, 0.447, 0.2346], ["N", 0.7541, 0.9778, 0.2577], ["N", 0.8967, 0.8433, 0.4246], ["O", 0.8016, 0.4594, 0.3568], ["Y", 0.7854, 0.018, 0.9369], ["O", 0.0562, 0.3594, 0.0304], ["O", 0.2719, 0.7083, 0.7595], ["Hf", 0.3751, 0.8127, 0.3391]]}, "structure_after_r2scan": {"lattice_angstrom": [[11.188, 0.062, 0.284], [0.062, 11.191, -0.108], [0.284, -0.108, 11.627]], "sites_fractional": [["O", 0.9848, 0.059, 0.3077], ["O", 0.5913, 0.5661, 0.3329], ["O", 0.1494, 0.9336, 0.8528], ["O", 0.8885, 0.6376, 0.5299], ["O", 0.7604, 0.4924, 0.6521], ["O", 0.781, 0.3208, 0.9525], ["Hf", 0.107, 0.526, 0.9778], ["Hf", 0.7654, 0.6324, 0.3822], ["Hf", 0.6097, 0.8654, 0.19], ["Hf", 0.3932, 0.3351, 0.9257], ["Hf", 0.5885, 0.5783, 0.9562], ["Hf", 0.8788, 0.8415, 0.2558], ["Hf", 0.759, 0.3373, 0.494], ["N", 0.4889, 0.1324, 0.5411], ["O", 0.169, 0.6909, 0.0202], ["O", 0.1543, 0.1171, 0.4178], ["Hf", 0.2359, 0.4319, 0.4776], ["N", 0.0392, 0.8701, 0.1687], ["O", 0.2741, 0.202, 0.9859], ["Hf", 0.9578, 0.2431, 0.9251], ["O", 0.7336, 0.7334, 0.2363], ["O", 0.3974, 0.2481, 0.7663], ["Y", 0.931, 0.4763, 0.1973], ["Hf", 0.0157, 0.2306, 0.3949], ["O", 0.5468, 0.8935, 0.3681], ["O", 0.951, 0.0765, 0.5681], ["N", 0.595, 0.7981, 0.7164], ["O", 0.323, 0.9782, 0.375], ["O", 0.4042, 0.968, 0.9124], ["Y", 0.9942, 0.9334, 0.7135], ["Y", 0.58, 0.1156, 0.3377], ["Hf", 0.6164, 0.096, 0.6672], ["O", 0.1696, 0.1141, 0.6469], ["Hf", 0.627, 0.2947, 0.0617], ["O", 0.921, 0.8615, 0.9435], ["O", 0.24, 0.9427, 0.0774], ["N", 0.9415, 0.3219, 0.5361], ["O", 0.7244, 0.1504, 0.092], ["Hf", 0.1135, 0.7013, 0.1973], ["O", 0.3177, 0.275, 0.5071], ["O", 0.4973, 0.2004, 0.998], ["N", 0.7819, 0.19, 0.3873], ["Y", 0.19, 0.3145, 0.1561], ["Hf", 0.0358, 0.733, 0.4615], ["O", 0.5013, 0.0181, 0.1753], ["Y", 0.2589, 0.1018, 0.8083], ["N", 0.9615, 0.6562, 0.2904], ["Hf", 0.8351, 0.0185, 0.4586], ["N", 0.7395, 0.6065, 0.8578], ["N", 0.6711, 0.2663, 0.6642], ["Hf", 0.7385, 0.6791, 0.6754], ["N", 0.9615, 0.1023, 0.0489], ["O", 0.9156, 0.3561, 0.7741], ["Hf", 0.0584, 0.9525, 0.016], ["N", 0.5574, 0.4174, 0.885], ["O", 0.6623, 0.8672, 0.0117], ["O", 0.3695, 0.4054, 0.1006], ["N", 0.3758, 0.4845, 0.6123], ["N", 0.5603, 0.2937, 0.2353], ["N", 0.4038, 0.7381, 0.4992], ["Hf", 0.1622, 0.9892, 0.2818], ["N", 0.1934, 0.7846, 0.3274], ["N", 0.6927, 0.9781, 0.5573], ["O", 0.3676, 0.4993, 0.3705], ["O", 0.4651, 0.7573, 0.194], ["O", 0.6361, 0.0286, 0.8279], ["Hf", 0.8542, 0.1339, 0.2052], ["Hf", 0.2381, 0.524, 0.7222], ["Hf", 0.3727, 0.0726, 0.0728], ["Hf", 0.0105, 0.2133, 0.6775], ["N", 0.9099, 0.106, 0.8031], ["O", 0.5805, 0.4019, 0.5007], ["Hf", 0.4655, 0.3093, 0.607], ["Y", 0.2902, 0.7991, 0.9265], ["O", 0.1438, 0.3923, 0.6479], ["Hf", 0.563, 0.8421, 0.5454], ["O", 0.2493, 0.1304, 0.2021], ["Hf", 0.2726, 0.8012, 0.6179], ["O", 0.9383, 0.5934, 0.0353], ["N", 0.1108, 0.8448, 0.5764], ["O", 0.1415, 0.5876, 0.5433], ["Hf", 0.5582, 0.8721, 0.8736], ["Y", 0.9697, 0.495, 0.6357], ["O", 0.2613, 0.4647, 0.8827], ["Hf", 0.4961, 0.5682, 0.4863], ["O", 0.4716, 0.7146, 0.9324], ["N", 0.6484, 0.6828, 0.518], ["O", 0.6175, 0.4909, 0.1011], ["O", 0.9654, 0.2847, 0.2355], ["O", 0.8797, 0.7677, 0.7347], ["O", 0.0405, 0.5828, 0.82], ["O", 0.1446, 0.355, 0.3533], ["Hf", 0.2999, 0.0914, 0.5192], ["O", 0.1086, 0.2317, 0.8294], ["O", 0.3517, 0.9562, 0.6438], ["O", 0.1297, 0.5148, 0.1592], ["Hf", 0.8984, 0.6858, 0.8942], ["Hf", 0.7297, 0.3841, 0.7899], ["Hf", 0.4912, 0.4551, 0.2325], ["N", 0.7542, 0.9809, 0.2544], ["N", 0.8983, 0.8494, 0.4231], ["O", 0.8066, 0.4598, 0.3633], ["Y", 0.7869, 0.0239, 0.9451], ["O", 0.0455, 0.3651, 0.028], ["O", 0.267, 0.702, 0.7581], ["Hf", 0.378, 0.8079, 0.34]]}, "run_times": ["r²SCAN and HSE06 on the channel in our DFT code, 2 runs (3 to 12 atoms): 22 to 28 s each on 16 vCPUs (AMD EPYC, Intel Xeon).", "melt, quench and vibrations of the glass with PET-MAD, 6 runs (106 atoms): 1,800 to 2,693 s each on 4 vCPUs (AMD EPYC).", "r²SCAN relaxation of the glass in our DFT code, 6 runs (106 atoms): 135 to 585 s each on 16 vCPUs (AMD EPYC).", "levels of the glass in our DFT code, once with HSE06 and twice with dielectric-dependent PBE0, 6 runs (106 atoms): 565 to 1,145 s each on 16 vCPUs (AMD EPYC).", "melt and quench of the film with PET-MAD, 16 runs (128 atoms): 784 to 984 s each on 4 vCPUs (Intel Xeon).", "relaxation of the sheet on the film with PET-MAD and D3, 16 runs (164 atoms): 291 to 1,209 s each on 4 vCPUs (AMD EPYC, Intel Xeon).", "r²SCAN+rVV10 relaxation of the stack in our DFT code, 16 runs (164 atoms): 101 to 179 s each on 16 vCPUs (AMD EPYC)."]}